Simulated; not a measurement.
{"formula": "HfTa4Ir5", "space_group": "P4/mmm", "property": "Bader charges", "method": {"name": "r²SCAN, with Bader's analysis of the density", "program": "our DFT code", "known_error": "In our tests on over 100 crystals, our DFT code's and VASP's mean charges of an element differed by 0.01 e in the median, and by about 0.3 e at most, in perchlorates, where our DFT code's match a calculation with all the electrons."}, "notes": ["Sites are numbered by element in the order of the structure's list, and are given only where an element's atoms differ by 0.05 e or more.", "A Bader charge is not an oxidation state: in a salt it's usually smaller, and in an alloy it also counts how the atoms share the space.", "Our own script averages the atoms' charges, and gives any maximum of the density on a bond between two like atoms of a non-metal or metalloid to those atoms.", "Electrons between the atoms, as in an electride, count as an atom's unless the density has a maximum there.", "The values leave out spin–orbit coupling."], "structure": {"cell": {"a": 2.903, "c": 19.085}, "sites": [["Hf", "1a", 0, 0, 0], ["Ta", "2g", 0, 0, 0.2006], ["Ta", "2g", 0, 0, 0.4003], ["Ir", "1d", 0.5, 0.5, 0.5], ["Ir", "2h", 0.5, 0.5, 0.1028], ["Ir", "2h", 0.5, 0.5, 0.3001]], "relaxed_in": "r²SCAN", "starting_structure": "a calculated one from the Alexandria database"}, "values": {"mean_charges_e": {"Hf": 1.59, "Ta": 1.33, "Ir": -1.38}, "charges_of_unlike_sites_e": {"Ir1": -1.33, "Ir2": -1.47, "Ir3": -1.33}, "mean_basin_volumes_Å3": {"Hf": 12.2, "Ta": 12.8, "Ir": 19.4}}, "ground_state": {"method": "r²SCAN", "program": "our DFT code", "energy_above_hull_meV_per_atom": 51, "magnetic_order": "none"}, "run_times": {"this_property": ["Our DFT code, r²SCAN single point with Bader charges (10 atoms, 576 k-points): 33 s on 4 vCPUs (AMD EPYC)."]}}